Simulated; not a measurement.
{"title": "Further dissociation, on bare Mo(110): first TiCl₄ dissociates at its bond to Cl; then the fragment gives Cl to the face; and in this step the fragment gives Cl to the face", "sort": "further dissociation", "process": "Steps of this sort occur in chemical vapour and atomic layer deposition. These molecules and this surface are one of many combinations that were calculated for comparison, and need not be a working process.", "equation": "TiCl₂* → TiCl* + Cl*", "notation": "A star marks what is bound to the surface.", "surface": "bare Mo(110), carrying the product of TiCl₄ → TiCl₃* + Cl*, and then of TiCl₃* → TiCl₂* + Cl*. As first prepared, its Ti atom was bonded to four Mo of the face's own", "molecules": ["TiCl₄, titanium tetrachloride"], "series": [{"series": "on several surfaces: first TiCl₄ dissociates at its bond to Cl; then the fragment gives Cl to the face; and in this step the fragment gives Cl to the face", "what_changes": "the surface", "here": "bare Mo(110)"}, {"series": "on bare Mo(110): TiCl₄ loses one Cl after another, the first as it arrives from the gas", "what_changes": "the number of ligands already lost", "here": 2}], "method": {"slab": "The slab was cut from the bulk crystal, with 4 atomic layers. The lowest 2 are held at the bulk's places. The cell has r²SCAN+rVV10's own lattice constants. For this record DFT relaxed all but the 32 held atoms of the slab's 69 (Mo₆₄TiCl₄), in a periodic cell of 10.89 by 10.89 Å at 109° (1.12 nm²) that is 22.5 Å high.", "dft": "Plane-wave PAW DFT in our DFT code, with a cutoff of 510 eV (around which the plane waves fade out), a 3×3 mesh of k-points centred on Γ, Gaussian smearing of 0.2 eV and a dipole correction. Structures were converged on r²SCAN+rVV10's own forces, to 0.03 eV/Å unless a doubt says otherwise, by our optimiser, in which a learned potential only chooses the next point. Each energy is then a single point with a search for lower electronic states, magnetic ones included. The values in rev-vdW-DF2 and RPBE are such single points on r²SCAN+rVV10's structures, and not those methods' own minima or saddles. RPBE has no dispersion term, so can put a state that dispersion binds, as it does a large adsorbed molecule, far too high.", "search": "Paths were searched with the potential PET-MAD (PET-MAD-S 1.6, learned from r²SCAN without spin), with D3(BJ) added. From 6 choices of reacting atoms it relaxed 339 poses with the bonds half made, tried to climb from 26 of them to saddles, and drove the bonds from 30 other starts, and found 34 paths, repeats included. The choices were of these sorts: towards a Mo atom bonded to one Cl, ten Mo and one Ti; towards a Mo atom bonded to ten Mo; towards a Mo atom bonded to one Cl and ten Mo. A second learned potential made 134 further searches for saddles. 10 of the lowest paths were then tried in DFT. The record gives one that runs downhill from the gas if there is one, and otherwise the lowest, preferring those without side reactions. Each saddle has a negative curvature in DFT, and was followed down on both sides. A lower path, or another reaction altogether, may exist.", "zero_point_terms": "They are harmonic, from the vibrations of 7 atoms at and around the reacting bonds, with all the others held. Each is for r²SCAN+rVV10's own states, and needn't suit a method whose value is between others.", "warnings": "The optimiser's points go through the program's interface for dynamics, which can warn of a trajectory's energy whenever the search jumps to an unrelated structure. A real change of electronic state at a given structure shows against its single point, and is then listed as a doubt."}, "known_errors": ["This sort of step hasn't been checked against measurements. Where 17 of our saddles' energies from the gas were set against experiments, mostly for small molecules on silicon and metals, r²SCAN+rVV10 was off by 0.38 eV on average (70% of their mean size), and too low in 16. On the same structures the error was 0.30 eV (55%) in rev-vdW-DF2, 0.28 eV (51%) in RPBE.", "In 97 random steps of this kind, searched with one potential, a second search with twice the tries found a path more than 0.1 eV lower, or one with no barrier, in 16, where barriers averaged 0.9 eV. Three slower ones hadn't ended, and neither search can find a mechanism that wasn't among its routes.", "On our structures, mostly of non-metals, VASP's single points repeated 133 of r²SCAN+rVV10's barriers to 0.008 eV on average (1% of their mean size), and 159 reaction energies to 0.012 eV (1%). A finer k-mesh moved such values by under 0.01 eV on average (under 1%), and by 0.17 eV at most.", "Energies are electronic ones, extrapolated to no smearing, with no zero-point, thermal or entropy terms and no spin–orbit coupling. They hold for this slab and coverage, and the slab's size wasn't varied for this case."], "doubts": ["Some of these results are doubtful; see the notes after them."], "reacting_bonds": {"site_and_mechanism": "towards a Mo atom bonded to one Cl and ten Mo", "bonds_to_break": ["Ti65–Cl69"]}, "outcome": "One saddle was found on the path.", "values": [{"quantity": "barrier", "definition": "The energy of the saddle less that of the surface before the step.", "eV": {"r²SCAN+rVV10": 0.42, "rev-vdW-DF2": 0.39, "RPBE": 0.51}, "agreement": "The slab's 2 methods with dispersion span 0.03 eV, or 7% of r²SCAN+rVV10's value.", "zero_point_term_to_add_eV": {"r²SCAN+rVV10": -0.01}}, {"quantity": "reverse barrier", "definition": "The energy of the saddle less that of the path's end.", "eV": {"r²SCAN+rVV10": 0.0, "rev-vdW-DF2": 0.0, "RPBE": 0.0}, "agreement": "The slab's 2 methods with dispersion span 0.00 eV.", "zero_point_term_to_add_eV": {"r²SCAN+rVV10": 0.0}}, {"quantity": "reaction energy", "definition": "The energy of the path's end less that of the surface before the step. It's negative where the step releases energy. The product is the minimum in which this path ends, and may not be the lowest.", "eV": {"r²SCAN+rVV10": 0.42, "rev-vdW-DF2": 0.39, "RPBE": 0.51}, "agreement": "The slab's 2 methods with dispersion agree on the sign, and span 0.03 eV, or 7% of r²SCAN+rVV10's value. RPBE, without dispersion, has the same sign as r²SCAN+rVV10.", "zero_point_term_to_add_eV": {"r²SCAN+rVV10": -0.01}}, {"quantity": "reaction energy to the lowest product found", "definition": "The same equation's energy, to the lowest product of a separate search over sites and conformers, which a learned potential proposed and DFT relaxed. No path to that product was calculated. This case's series take this value. Its route or site, before it relaxed: towards a Mo atom bonded to one Cl, ten Mo and one Ti. In it Ti65 is bonded to Cl66, Mo60, Mo55, Mo56 and Mo59; Cl69 is bonded to Mo59, Mo58 and Mo63.", "eV": {"r²SCAN+rVV10": 0.31, "rev-vdW-DF2": 0.31, "RPBE": 0.45}, "agreement": "The slab's 2 methods with dispersion agree on the sign, and span 0.00 eV, or 0% of r²SCAN+rVV10's value. RPBE, without dispersion, has the same sign as r²SCAN+rVV10."}], "rate_constants": {"about": "log₁₀ of rates in s⁻¹ over one saddle at one site, by harmonic transition-state theory. Each takes its method's energies, and r²SCAN+rVV10's quantum vibrations of the atoms that the zero-point terms cover, with those under 50 cm⁻¹ raised to that. The spread is that of the methods with dispersion. It isn't the whole error, since tunnelling, other paths, anharmonic motion and the other atoms' entropy are left out. None is given where a barrier is too low for the theory, or from a molecule that the method binds by under 3kT. They haven't been checked against measurements, and aren't rates of growth or etching.", "tables": [{"of": "From the surface before the step over the saddle.", "rates": [{"celsius": 100, "log10_per_second": {"r²SCAN+rVV10": 6.8, "rev-vdW-DF2": 7.2, "RPBE": 5.6}, "spread_in_decades": 0.4}, {"celsius": 200, "log10_per_second": {"r²SCAN+rVV10": 8.0, "rev-vdW-DF2": 8.4, "RPBE": 7.1}, "spread_in_decades": 0.4}, {"celsius": 300, "log10_per_second": {"r²SCAN+rVV10": 8.8, "rev-vdW-DF2": 9.1, "RPBE": 8.0}, "spread_in_decades": 0.3}, {"celsius": 400, "log10_per_second": {"r²SCAN+rVV10": 9.4, "rev-vdW-DF2": 9.6, "RPBE": 8.7}, "spread_in_decades": 0.2}]}]}, "notes": ["The first search's path had its top at +0.54 eV from the surface before the step in r²SCAN+rVV10, and a saddle at which none of the step's bonds was clearly changing. So the search was repeated from another seed. This record gives the second path. The first's last energy is +0.30 eV."], "states": {"about": "All of these are r²SCAN+rVV10's, unless a key names another method. An atom's number is its place in the cell, and a bonded neighbour is any atom within about 1.3 times the sum of the covalent radii, which at a saddle can be a mere contact. Energies count from the surface before the step, with any arriving gas far away. An imaginary wavenumber is from DFT's curvature along a direction that the optimiser's model gave, so its size is a lower limit. A d band's centre is taken from 10 eV below the Fermi level to 5 eV above. The dipole is the whole cell's, and is positive where its positive end is on top.", "in_order": [{"state": "the surface before the step", "is": "a minimum", "energy_eV": 0.0, "lengths_Å": {"Ti65–Cl69": 2.34}, "bonded_neighbours_Å": {"Ti65": "Cl66 2.34, Cl69 2.34, Mo60 2.60, Mo55 2.63, Mo59 2.90, Mo56 2.92", "Cl69": "Ti65 2.34, Mo59 2.57"}, "bader_charges_e": {"Ti65": 1.26, "Cl69": -0.68}, "work_function_eV": 4.46, "d_band_centres_from_the_fermi_level_eV": {"Ti65": 0.89}, "dipole_e_Å": 0.22}, {"state": "the path's start", "is": "a minimum", "energy_eV": 0.0, "lengths_Å": {"Ti65–Cl69": 2.34}}, {"state": "the saddle", "is": "a saddle", "energy_eV": 0.42, "lengths_Å": {"Ti65–Cl69": 3.12}, "imaginary_wavenumber_per_cm": 17, "bonded_neighbours_Å": {"Ti65": "Cl66 2.33, Mo55 2.54, Mo60 2.61, Mo59 2.84, Mo56 2.95", "Cl69": "Mo58 2.54, Mo59 2.62, Mo54 2.67"}, "bader_charges_e": {"Ti65": 1.09, "Cl69": -0.7}, "work_function_eV": 4.2, "dipole_e_Å": 0.38, "other_bonds_since_the_reactants": "Mo54–Cl69 and Mo58–Cl69 formed"}, {"state": "the path's end", "is": "a minimum", "energy_eV": 0.42, "lengths_Å": {"Ti65–Cl69": 3.22}, "bonded_neighbours_Å": {"Ti65": "Cl66 2.33, Mo55 2.55, Mo60 2.59, Mo59 2.86, Mo56 2.93", "Cl69": "Mo58 2.52, Mo59 2.62, Mo54 2.66"}, "bader_charges_e": {"Ti65": 1.08, "Cl69": -0.69}, "work_function_eV": 4.2, "dipole_e_Å": 0.38, "other_bonds_since_the_reactants": "Mo54–Cl69 and Mo58–Cl69 formed"}]}, "structures": {"about": "Positions in Å of the reacting groups and the atoms that hold them, with the vacuum along +z. The slab is periodic in its plane, so two bonded atoms may be printed a cell apart. The minima and saddles are r²SCAN+rVV10's.", "the path's start": "Mo54 9.08 -2.56 12.59; Mo55 8.18 0.00 12.56; Mo56 7.28 2.56 12.73; Mo58 11.82 -2.56 12.58; Mo59 10.87 0.02 12.73; Mo60 10.00 2.60 12.56; Ti65 9.11 1.31 14.64; Cl66 7.26 2.58 15.29; Cl69 10.94 0.01 15.29", "the saddle": "Mo54 9.07 -2.50 12.65; Mo55 8.12 0.01 12.52; Mo56 7.29 2.55 12.74; Mo58 11.87 -2.57 12.66; Mo59 10.86 0.03 12.62; Mo60 9.99 2.55 12.59; Ti65 9.10 1.12 14.58; Cl66 7.33 2.45 15.31; Cl69 10.61 -1.62 14.65", "the path's end": "Mo54 9.07 -2.51 12.64; Mo55 8.12 0.02 12.52; Mo56 7.28 2.55 12.74; Mo58 11.88 -2.58 12.65; Mo59 10.85 0.03 12.63; Mo60 9.99 2.56 12.59; Ti65 9.09 1.17 14.58; Cl66 7.31 2.48 15.31; Cl69 10.62 -1.66 14.63"}, "notes_on_the_results": {"doubts": ["The search met a form of the surface 0.28 eV below the one that it began from, and energies count from the lower. A state that doesn't share that form may be too high by about as much."]}, "run_times": ["search for the lowest product with the learned potential PET-MAD and D3(BJ), 3 runs (69 atoms): 150 to 205 s each on 16 vCPUs (AMD EPYC, Intel Xeon).", "first guesses at the step's saddles with the learned potential PET-MAD and D3(BJ), 4 runs (69 atoms): 105 to 157 s each on 16 vCPUs (AMD EPYC, Intel Xeon).", "relaxations with a learned potential, and not DFT, 3 runs (69 atoms): 7 to 48 s each on one shared H100.", "checks of the proposed structures with the learned potential PET-MAD and D3(BJ), 5 runs (69 atoms): 16 to 115 s each on 8 vCPUs (AMD EPYC).", "r²SCAN+rVV10 relaxation in our DFT code, with the learned potential PET-MAD choosing the steps, 15 runs (64 to 69 atoms): 86 to 887 s each on 16 vCPUs (AMD EPYC, Intel Xeon).", "r²SCAN+rVV10 single point in our DFT code, with a search for lower electronic states, 22 runs (64 to 69 atoms): 507 to 2,319 s each on 16 vCPUs (AMD EPYC, AMD EPYC 9755, Intel Xeon).", "r²SCAN+rVV10 relaxation of a molecule in our DFT code, with the learned potential PET-MAD choosing the steps (5 atoms): 15 s on 8 vCPUs (AMD EPYC).", "r²SCAN+rVV10 single point of a molecule in our DFT code, with a search for lower electronic states (5 atoms): 28 s on 8 vCPUs (AMD EPYC).", "search for the step's paths with the learned potential PET-MAD and D3(BJ), 2 runs (69 atoms): 1,287 to 2,273 s each on 16 vCPUs (AMD EPYC).", "searches for saddles and their ends with a learned potential, and not DFT, 6 runs (69 atoms): 11 to 241 s each on one shared H100.", "turning groups about their bonds, with no energies, 2 runs: 2 to 3 s each on 4 vCPUs (AMD EPYC).", "r²SCAN+rVV10 search for saddles and their ends in our DFT code, with the learned potential PET-MAD choosing the steps, 2 runs (69 atoms): 5,098 to 6,608 s each on 16 vCPUs (AMD EPYC, Intel Xeon).", "rev-vdW-DF2 single point in our DFT code, with a search for lower electronic states, 2 runs (69 atoms): 305 to 545 s each on 16 vCPUs (AMD EPYC, Intel Xeon Platinum 8488C).", "RPBE single point in our DFT code, with a search for lower electronic states, 2 runs (69 atoms): 276 to 802 s each on 16 vCPUs (AMD EPYC, Intel Xeon).", "rev-vdW-DF2 single points on 2 structures in our DFT code, with a search for lower electronic states, 2 runs (69 atoms): 504 to 651 s each on 16 vCPUs (AMD EPYC).", "RPBE single points on 2 structures in our DFT code, with a search for lower electronic states, 2 runs (69 atoms): 490 to 508 s each on 16 vCPUs (AMD EPYC).", "r²SCAN+rVV10 force constants by finite differences in our DFT code, 5 runs (69 atoms): 1,012 to 2,721 s each on 16 vCPUs (AMD EPYC, Intel Xeon)."]}